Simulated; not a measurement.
{"formula": "YHf3Ru4", "space_group": "R-3m", "property": "relaxed structure and formation energy", "method": {"name": "r²SCAN", "program": "dft", "known_error": "On alloys and other crystals with few anions or none in our tests, it missed measured formation enthalpies by 0.05 eV per atom and volumes by 1.5% on average. Its competing phases and elements may have used any of our builds. Put on one zero, their energies agreed within 0.13 meV per atom in nine of ten, but about one magnetic run in fifty ended in another state."}, "notes": ["A learned potential took the relaxation's first steps, and DFT finished it. No distortion of lower symmetry was looked for, except any that an order of spins or orbitals brings, so the crystal may be unstable against one.", "The values with spin–orbit coupling rest on a further run, with no atom moved. All the others leave it out.", "The hull is built from a list of measured and predicted phases of these elements, in the same method. Most of those were relaxed by a learned potential and then loosely by DFT, which in a few left the potential's cell as it was.", "In our tests the cohesive energies of 22 transition metals missed by 0.4 eV per atom on average, and a compound carries its elements' errors in proportion.", "The states at the Fermi level are averaged over about 0.1 eV.", "A label such as Hf1 counts that element's sites, in the structure's order.", "The formation energy is relative to hcp Y (ferromagnetic in r²SCAN, unlike the real metal; the moments lower that metal by about 40 meV per Y atom), hcp Hf and hcp Ru.", "Our list of phases has no other structure of this formula, so none was compared."], "structure": {"cell": {"a": 4.616, "c": 22.723}, "sites": [["Y", "3a", 0, 0, 0], ["Hf", "3b", 0, 0, 0.5], ["Hf", "6c", 0, 0, 0.2485], ["Ru", "6c", 0, 0, 0.128], ["Ru", "6c", 0, 0, 0.3787]], "relaxed_in": "r²SCAN", "before_relaxation": {"source": "a calculated one from the Alexandria database", "space_group": "R-3m", "cell": {"a": 4.629, "c": 22.858}, "sites": [["Y", "3a", 0, 0, 0], ["Hf", "3b", 0, 0, 0.5], ["Hf", "6c", 0, 0, 0.2483], ["Ru", "6c", 0, 0, 0.128], ["Ru", "6c", 0, 0, 0.379]]}}, "values": {"formation_energy_eV_per_atom": -0.722, "energy_above_hull_meV_per_atom": 21, "cohesive_energy_eV_per_atom": 6.77, "band_gap_eV": 0.0, "states_at_fermi_level_per_eV_per_atom": 0.24, "unenhanced_sommerfeld_coefficient_mJ_per_K2_per_mol_of_atoms": 0.56, "density_g_per_cm3": 12.22, "volume_Å3_per_atom": 17.47, "magnetic_order": "none", "formation_energy_with_spin_orbit_eV_per_atom": -0.728, "band_gap_with_spin_orbit_eV": 0.0, "states_at_fermi_level_with_spin_orbit_per_eV_per_atom": 0.24, "dimensions_of_bonding": 3, "is_polar": false, "nearest_neighbours_Å": {"Hf–Ru": 2.74, "Y–Ru": 2.86}, "neighbours": {"Y": "8 Ru (6 at 2.86 and 2 at 2.91 Å) and 6 Hf at 3.29 Å", "Hf1": "8 Ru (2 at 2.76 and 6 at 2.81 Å) and 6 Hf at 3.25 Å", "Hf2": "8 Ru at 2.74 to 2.96 Å, 3 Hf at 3.25 Å and 3 Y at 3.29 Å", "Ru1": "7 Hf (1 at 2.74, 3 at 2.81 and 3 at 2.84 Å), 1 Y at 2.91 Å and 6 Ru (3 at 3.19 and 3 at 3.26 Å)", "Ru2": "5 Hf (1 at 2.76, 3 at 2.81 and 1 at 2.96 Å), 3 Y at 2.86 Å and 6 Ru (3 at 3.26 and 3 at 3.37 Å)"}, "lowest_mixture_of_other_formulas": [{"formula": "YHf4Ru5", "space_group": "P4/mmm", "share_of_atoms": 0.625, "formation_energy_eV_per_atom": -0.771, "structure_is_from": "OQMD"}, {"formula": "YHf2Ru3", "space_group": "P4/mmm", "share_of_atoms": 0.375, "formation_energy_eV_per_atom": -0.698, "structure_is_from": "Alexandria"}], "energy_above_that_mixture_meV_per_atom": 21}, "notes_on_the_results": {"notes": ["No lower state came from starting with parallel spins."]}, "run_times": {"relaxation_and_ground_state": ["The learned potential PET-MAD, first guess at the structure, which DFT may not use (8 atoms): 10 s on 4 vCPUs (Intel Xeon).", "r²SCAN single point, 5 runs (8 atoms): from 8 s (256 k-points, light settings) to 16 s (784 k-points) on 4 vCPUs (AMD EPYC), summing to 58 s.", "r²SCAN relaxation (8 atoms, 256 k-points, 5 steps): 15 s on 4 vCPUs (AMD EPYC).", "r²SCAN single point with band energies (8 atoms, 392 k-points, bands at 154 k-points): 23 s on 4 vCPUs (AMD EPYC).", "r²SCAN single point with density of states (8 atoms, 196 k-points, 1,568-point k-mesh for the density of states): 18 s on 4 vCPUs (AMD EPYC).", "r²SCAN+SOC single point with density of states (8 atoms, 196 k-points, 1,568-point k-mesh for the density of states): 26 s on 16 vCPUs (AMD EPYC).", "Together these used 15 vCPU-minutes."]}}